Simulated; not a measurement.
{"formula": "AlAsO4", "space_group": "Cmcm", "property": "spin–orbit splittings at the band edges", "method": {"name": "r²SCAN with spin–orbit coupling", "program": "dft", "known_error": "In our tests on 11 semiconductors with no atom heavier than tellurium, r²SCAN's split-off energies were typically 5% under the measured ones (in Carrier and Wei, arXiv:cond-mat/0403409), while its gaps are usually too narrow, and its spin splittings have had only one test against measurement (Sakano et al., arXiv:1205.3005)."}, "notes": ["The bands, and so the gap, were made self-consistent with spin–orbit coupling, with no atom moved.", "The crystal has an inversion, which with time reversal keeps every level twofold, so no band's spins are split.", "The remaining notes are on the crystal's structure and ground state.", "The gap in r²SCAN is typically 20 to 30% too narrow, by our tests."], "caution": "The crystal's structure or ground state is in some doubt; see the notes after the results.", "structure": {"cell": {"a": 5.304, "b": 7.875, "c": 6.011}, "sites": [["Al", "4a", 0, 0, 0], ["As", "4c", 0, 0.3466, 0.25], ["O", "8f", 0, 0.2307, 0.0207], ["O", "8g", 0.2407, 0.9792, 0.25]], "relaxed_in": "r²SCAN", "starting_structure": "a calculated one from the Alexandria database"}, "values": {"r²SCAN_gap_without_the_coupling_eV": 3.85, "r²SCAN_gap_with_the_coupling_eV": 3.85, "valence_top_at": "Γ", "conduction_bottom_at": "Γ", "valence_spin_splitting_meV": 0, "valence_spin_splitting_coefficient_α_eV_Å": 0, "conduction_spin_splitting_meV": 0, "conduction_spin_splitting_coefficient_α_eV_Å": 0}, "ground_state": {"method": "r²SCAN", "program": "dft", "energy_above_hull_meV_per_atom": 34, "magnetic_order": "none"}, "notes_on_the_results": {"notes": ["Without the coupling, neither edge is a threefold level that lies clear of the other bands, so no split-off energy is given.", "The remaining notes are on the crystal's structure and ground state.", "The crystal lies 34 meV per atom above another structure of this formula, a measured one (COD 9008401) in space group P3_221."]}, "run_times": {"this_property": ["r²SCAN+SOC single point with band energies (12 atoms, 72 k-points, with a search for the band edges over many further k-points): 8 s on 16 vCPUs (AMD EPYC)."]}}